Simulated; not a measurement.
{"material": "C2/m Ni₃Sn₄(100) on Im-3m Nb(100)", "family": "joints between two conductors", "design": {"substrate": "Nb", "film": "Ni3Sn4", "fit": 1}, "method": "One abrupt interface between two stoichiometric slabs in vacuum, at 0 K, with the film strained to the substrate. Indices are on the axes of each space group's standard setting. Each crystal was relaxed beforehand in r²SCAN+rVV10 in VASP. The learned potential PET-MAD ranked its faces and endings, and with D3 chose the arrangement, and but for magnetic metals and some other magnets set the film's thinning and inner displacements and each slab's far face, which DFT holds as they are. r²SCAN+rVV10 in our DFT code (PAW, 480 eV, dipole correction) relaxed up to 6 Å on each side of the interface, and the same atoms of each slab alone, for up to three pairs of endings. The values are those of the pair with the highest work of separation less the cost of its two cuts, which is the potential's less what the bare slabs gain in DFT.", "check_against_measurements": {"summary": "The works were compared with published values for 30 pairs. The 6 pairs of solid elements, whose values rest on estimated surface energies, were 0.27 J/m² off (root mean square), but the 24 of a metal on a carbide, nitride or boride, mostly measured as liquid drops and then raised by 28% (the median by which the solid metals' calculated surface energies exceed their liquids' measured surface tensions), were 1.3 J/m² too high on average, and their differences hardly beat predicting none (1.15 against 1.26 J/m²). The work functions of 41 faces, nearly all of elements, were 0.31 eV off, and 0.11 eV too low on average. Works between other compounds, and the distance, are unchecked. About a fifth of the library was added after this comparison: most of its magnets, ordered alloys and semimetals, every crystal of over 24 atoms, and those with Pr, Nd or a noble gas.", "properties": {"work of separation": {"bar": "missed, with an error in a change of 1.18 J/m², against a bar of 0.45 and 1.44 for predicting no change", "least_change_taken_as_resolved": "1.45 J/m²"}, "contact potential": {"bar": "missed, with an error in a change of 0.41 eV, against a bar of 0.30 and 0.82 for predicting no change", "least_change_taken_as_resolved": "0.45 eV"}}}, "warnings": ["Nothing tests how far the two crystals would react in time, or whether this interface could be grown. Other faces, endings or oxygen contents can give very different values."], "substrate": {"formula": "Nb", "space_group": "Im-3m", "lattice_lengths_A": [3.294, 3.294, 3.294], "face": "(100)", "cells_in_the_ending": 1, "outer_planes_before_relaxing": "Nb, Nb at 1.6 Å", "bare_work_function_eV": 3.63}, "film": {"formula": "Ni3Sn4", "space_group": "C2/m", "lattice_lengths_A": [12.135, 4.041, 5.201], "face": "(100)", "cells_in_the_ending": 1, "outer_planes_before_relaxing": "Ni, Sn at 0.8 Å, Sn at 2.0 Å, Ni at 2.5 Å", "on_the_relaxed_bare_face": "each element's outermost atom lies at a depth of 0.0 Å for Ni and 0.6 Å for Sn", "note": "The lattice lengths are the unstrained crystal's, and the bare levels the strained film's.", "bare_work_function_eV": 4.2}, "fit": "4 cells of Ni₃Sn₄(100) on 8 of Nb(100), with [01-1] along [001], in 86.8 Å² and 112 atoms; the film is strained by +3.2% and +0.0% in the plane and −1.2% along its normal", "values": {"work_of_separation_J_per_m2": 4.02, "shortest_distance_across_A": 2.42, "contact_potential_eV": 0.58}, "standard_errors": {}, "definitions": {"work_of_separation_J_per_m2": "The energy to part the interface into two relaxed slabs, with the film still strained.", "shortest_distance_across_A": "The shortest distance between an atom of the substrate and one of the film.", "contact_potential_eV": "The film's work function less the substrate's, on the bare faces that join."}, "search": ["the learned potential PET-MAD, with D3's dispersion, relaxed 30 placings of 3 pairs of endings, and has a work of separation of 4.12 J/m² for this one", "Ni₃Sn₄ ends, before relaxing and in one cell of its face, in Ni, Sn at 0.8 Å, Sn at 2.0 Å, Ni at 2.5 Å"], "other_endings": ["in the same DFT with Ni₃Sn₄ ending in Sn, Ni at 0.8 Å, Sn at 1.7 Å, Sn at 2.9 Å, which ranks 0.82 J/m² behind: contact potential +0.73 eV and work of separation 3.10 J/m², with a bare work function of 4.36 eV for Ni₃Sn₄ and Ni–Nb nearest across (its joined cell's furthest atom, of Sn, moved 0.90 Å)", "in the same DFT with Ni₃Sn₄ ending in Sn, Ni at 0.5 Å, Ni at 1.3 Å, Sn at 1.8 Å, which ranks 0.83 J/m² behind: contact potential +0.76 eV and work of separation 3.09 J/m², with a bare work function of 4.39 eV for Ni₃Sn₄ and Ni–Nb nearest across (its joined cell's furthest atom, of Sn, moved 1.81 Å; less sure, for a rearranged joined cell)"], "bonding": "shortest distance across 2.42 Å (Ni–Nb, the film's atom first); contacts within 1.17 times their covalent radii and 0.7 Å of both atoms' shortest: Ni–Nb 21.9 per nm² at 2.42–2.96 Å, Sn–Nb 16.1 per nm² at 2.74–3.50 Å", "structure": {"cell_A": [[-6.588, 0.0, 0.0], [-3.294, -13.177, 0.0], [0.0, 0.0, 34.56]], "symbols": "Nb Nb Nb Nb Nb Nb Nb Nb Nb Nb Nb Nb Nb Nb Nb Nb Nb Nb Nb Nb Nb Nb Nb Nb Nb Nb Nb Nb Nb Nb Nb Nb Nb Nb Nb Nb Nb Nb Nb Nb Nb Nb Nb Nb Nb Nb Nb Nb Nb Nb Nb Nb Nb Nb Nb Nb Sn Sn Ni Ni Sn Sn Ni Sn Sn Ni Ni Sn Sn Ni Sn Sn Ni Ni Sn Sn Ni Sn Sn Ni Ni Sn Sn Ni Sn Sn Ni Ni Sn Sn Ni Sn Sn Ni Ni Sn Sn Ni Sn Sn Ni Ni Sn Sn Ni Sn Sn Ni Ni Sn Sn Ni", "substrate_atoms": 56, "positions_from_the_learned_potential_A": [[-3.3, -9.89, 6.52], [-4.94, -8.24, 7.98], [-6.59, -9.88, 9.64], [-4.94, -8.24, 11.31], [-6.48, -9.91, 12.93], [-4.85, -8.25, 14.56], [-6.32, -9.87, 16.32], [-3.3, -6.59, 6.52], [-4.94, -4.94, 7.98], [-6.59, -6.59, 9.64], [-4.94, -4.94, 11.31], [-6.6, -6.57, 12.92], [-5.04, -4.93, 14.59], [-6.74, -6.76, 15.99], [-3.3, -3.3, 6.52], [-4.94, -1.65, 7.98], [-6.59, -3.29, 9.64], [-4.94, -1.65, 11.31], [-6.65, -3.27, 12.99], [-5.0, -1.6, 14.66], [-6.71, -3.15, 16.27], [-6.59, -9.89, 6.52], [-8.24, -8.24, 7.98], [-3.29, -9.88, 9.64], [-8.24, -8.24, 11.31], [-3.22, -9.89, 12.94], [-8.15, -8.23, 14.44], [-2.86, -9.8, 16.11], [-6.59, -6.59, 6.52], [-1.65, -4.94, 7.98], [-3.29, -6.59, 9.64], [-1.65, -4.94, 11.31], [-3.33, -6.54, 12.92], [-1.76, -4.89, 14.63], [-3.33, -6.54, 16.2], [-6.59, -3.3, 6.52], [-1.65, -1.65, 7.98], [-3.29, -3.29, 9.64], [-1.65, -1.65, 11.31], [-3.36, -3.28, 12.98], [-1.7, -1.63, 14.62], [-3.62, -3.35, 16.29], [-0.0, -0.01, 6.52], [-4.94, -11.53, 7.98], [-6.59, -13.18, 9.64], [-4.94, -11.53, 11.31], [-3.28, -0.01, 12.98], [-4.81, -11.5, 14.64], [-6.44, -13.07, 16.22], [-3.3, -0.01, 6.52], [-8.24, -11.53, 7.98], [-9.88, -13.18, 9.64], [-8.24, -11.53, 11.31], [-6.58, -0.0, 12.96], [-8.12, -11.54, 14.58], [-3.32, -13.15, 16.34], [-3.14, -10.34, 28.04], [-6.76, -10.62, 27.12], [-4.73, -8.98, 26.36], [-6.39, -12.97, 25.62], [-4.37, -11.32, 25.22], [-7.85, -11.48, 24.04], [-5.53, -12.28, 23.18], [-9.76, -13.07, 22.37], [-3.42, -0.1, 21.18], [-4.73, -11.63, 20.73], [-8.87, -12.34, 19.93], [-6.9, -10.68, 19.39], [-4.06, -11.01, 18.31], [-4.38, -8.41, 17.44], [-3.96, -0.46, 28.04], [-0.99, -0.73, 27.12], [-8.84, -12.28, 26.36], [-7.22, -3.08, 25.62], [-5.2, -1.44, 25.22], [-2.09, -1.59, 24.04], [-6.35, -2.4, 23.18], [-3.95, -3.2, 22.35], [-0.9, -3.35, 21.17], [-5.43, -1.71, 20.72], [-2.98, -2.41, 19.9], [-0.98, -0.78, 19.4], [-4.65, -1.17, 18.23], [-8.14, -11.61, 17.44], [-1.49, -3.76, 28.04], [-5.11, -4.03, 27.12], [-3.08, -2.4, 26.36], [-4.75, -6.38, 25.62], [-2.72, -4.73, 25.22], [-6.21, -4.89, 24.04], [-3.88, -5.69, 23.18], [-8.12, -6.47, 22.37], [-5.01, -6.69, 21.22], [-2.89, -5.04, 20.61], [-7.03, -5.65, 20.04], [-4.98, -4.02, 19.46], [-1.81, -4.63, 18.09], [-2.0, -1.83, 17.44], [-5.61, -7.05, 28.04], [-2.64, -7.32, 27.12], [-7.2, -5.69, 26.36], [-8.86, -9.67, 25.62], [-6.84, -8.03, 25.22], [-3.74, -8.18, 24.04], [-8.0, -8.99, 23.18], [-5.69, -9.78, 22.39], [-2.68, -9.99, 21.22], [-7.32, -8.35, 20.76], [-4.82, -9.08, 20.03], [-2.82, -7.43, 19.25], [-6.44, -7.64, 18.57], [-5.56, -5.13, 17.37]], "relaxed_positions_A": [[-3.3, -9.89, 6.52], [-4.94, -8.24, 7.98], [-6.59, -9.88, 9.64], [-4.94, -8.24, 11.31], [-6.49, -9.89, 12.92], [-4.88, -8.24, 14.58], [-6.35, -9.89, 16.32], [-3.3, -6.59, 6.52], [-4.94, -4.94, 7.98], [-6.59, -6.59, 9.64], [-4.94, -4.94, 11.31], [-6.61, -6.55, 12.93], [-5.07, -4.95, 14.59], [-6.88, -6.82, 16.0], [-3.3, -3.3, 6.52], [-4.94, -1.65, 7.98], [-6.59, -3.29, 9.64], [-4.94, -1.65, 11.31], [-6.64, -3.27, 12.98], [-4.99, -1.59, 14.65], [-6.74, -3.15, 16.28], [-6.59, -9.89, 6.52], [-8.24, -8.24, 7.98], [-3.29, -9.88, 9.64], [-8.24, -8.24, 11.31], [-3.24, -9.89, 12.93], [-8.21, -8.25, 14.43], [-2.87, -9.85, 16.12], [-6.59, -6.59, 6.52], [-1.65, -4.94, 7.98], [-3.29, -6.59, 9.64], [-1.65, -4.94, 11.31], [-3.34, -6.55, 12.93], [-1.79, -4.88, 14.61], [-3.38, -6.59, 16.23], [-6.59, -3.3, 6.52], [-1.65, -1.65, 7.98], [-3.29, -3.29, 9.64], [-1.65, -1.65, 11.31], [-3.36, -3.28, 12.99], [-1.71, -1.63, 14.6], [-3.66, -3.39, 16.26], [-0.0, -0.01, 6.52], [-4.94, -11.53, 7.98], [-6.59, -13.18, 9.64], [-4.94, -11.53, 11.31], [-3.27, 0.0, 12.98], [-4.81, -11.49, 14.62], [-6.44, -13.1, 16.2], [-3.3, -0.01, 6.52], [-8.24, -11.53, 7.98], [-9.88, -13.18, 9.64], [-8.24, -11.53, 11.31], [-6.57, 0.01, 12.97], [-8.11, -11.53, 14.57], [-3.33, -13.2, 16.33], [-3.14, -10.37, 28.05], [-6.76, -10.64, 27.13], [-4.73, -9.01, 26.37], [-6.39, -12.99, 25.63], [-4.37, -11.35, 25.22], [-7.85, -11.5, 24.04], [-5.53, -12.31, 23.19], [-9.75, -13.1, 22.37], [-3.42, -0.13, 21.19], [-4.72, -11.67, 20.75], [-8.86, -12.39, 19.92], [-6.9, -10.71, 19.39], [-4.09, -11.1, 18.31], [-4.37, -8.51, 17.47], [-3.96, -0.49, 28.05], [-0.99, -0.76, 27.13], [-8.84, -12.31, 26.37], [-7.22, -3.11, 25.63], [-5.2, -1.47, 25.22], [-2.09, -1.62, 24.04], [-6.35, -2.43, 23.19], [-3.95, -3.23, 22.35], [-0.91, -3.39, 21.17], [-5.44, -1.76, 20.73], [-2.99, -2.45, 19.87], [-0.97, -0.82, 19.38], [-4.67, -1.21, 18.22], [-8.15, -11.67, 17.44], [-1.49, -3.78, 28.05], [-5.11, -4.06, 27.13], [-3.08, -2.42, 26.37], [-4.75, -6.41, 25.63], [-2.72, -4.76, 25.22], [-6.21, -4.91, 24.04], [-3.88, -5.72, 23.19], [-8.12, -6.5, 22.38], [-5.03, -6.72, 21.21], [-2.93, -5.07, 20.65], [-7.11, -5.72, 20.02], [-5.01, -4.06, 19.42], [-1.87, -4.66, 18.1], [-2.06, -1.87, 17.45], [-5.61, -7.08, 28.05], [-2.64, -7.35, 27.13], [-7.2, -5.72, 26.37], [-8.86, -9.7, 25.63], [-6.84, -8.06, 25.22], [-3.74, -8.21, 24.04], [-8.0, -9.01, 23.19], [-5.67, -9.81, 22.4], [-2.66, -10.02, 21.22], [-7.28, -8.37, 20.79], [-4.8, -9.13, 20.03], [-2.8, -7.45, 19.24], [-6.43, -7.7, 18.56], [-5.7, -5.15, 17.36]], "largest_force_eV_per_A": 0.035}, "run_times": ["structure search with the learned potential PET-MAD and D3 (112 atoms): 206 s on 16 vCPUs (AMD EPYC).", "r²SCAN+rVV10 relaxation of a slab in our DFT code, 7 runs (56 to 112 atoms): 55 to 565 s each on 16 vCPUs (AMD EPYC).", "r²SCAN+rVV10 single point of a slab in our DFT code, 3 runs (112 atoms): 258 to 326 s each on 60 vCPUs (Intel Xeon).", "r²SCAN+rVV10 single point of a slab in our DFT code, 4 runs (56 atoms): 50 to 122 s each on 16 vCPUs (AMD EPYC, Intel Xeon)."]}